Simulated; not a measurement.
{"formula": "K2PtP2", "space_group": "Cmcm", "property": "Bader charges", "method": {"name": "r²SCAN+rVV10, with Bader's analysis of the density", "program": "our DFT code", "known_error": "In our tests on over 100 crystals, our DFT code's and VASP's mean charges of an element differed by 0.01 e in the median, and by about 0.3 e at most, in perchlorates, where our DFT code's match a calculation with all the electrons."}, "notes": ["A Bader charge is not an oxidation state: in a salt it's usually smaller, and in an alloy it also counts how the atoms share the space.", "Our own script averages the atoms' charges, and gives any maximum of the density on a bond between two like atoms of a non-metal or metalloid to those atoms.", "The values leave out spin–orbit coupling."], "caution": "The crystal's structure or ground state is in some doubt; see the notes after the results.", "structure": {"cell": {"a": 6.221, "b": 13.932, "c": 5.935}, "sites": [["K", "4c", 0, 0.2088, 0.25], ["K", "4c", 0, 0.5784, 0.25], ["Pt", "4a", 0, 0, 0], ["P", "8g", 0.1755, 0.8891, 0.25]], "relaxed_in": "r²SCAN+rVV10", "starting_structure": "a calculated one, made by putting other elements into a structure from the Materials Project or the Crystallography Open Database and relaxing it with the learned potential PET-OMat"}, "values": {"mean_charges_e": {"K": 0.78, "Pt": -0.46, "P": -0.55}, "mean_basin_volumes_Å3": {"K": 22.1, "Pt": 23.7, "P": 30.4}}, "ground_state": {"method": "r²SCAN+rVV10", "program": "our DFT code", "energy_above_hull_meV_per_atom": 29, "magnetic_order": "none"}, "notes_on_the_results": {"notes": ["The remaining notes are on the crystal's structure and ground state.", "At its size, the gap in r²SCAN+rVV10 is typically 20 to 40% too narrow, by our tests, and can be under half the real one."]}, "run_times": {"this_property": ["Our DFT code, r²SCAN+rVV10 single point with Bader charges (10 atoms, 160 k-points): 20 s on 4 vCPUs (AMD EPYC)."]}}